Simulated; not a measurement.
{"formula": "Ca2InN", "space_group": "Cmcm", "property": "phonon-limited electrical resistivity", "method": {"name": "Harmonic phonons and their coupling to the electrons by linear response in r²SCAN, without spin–orbit coupling, and then the Boltzmann equation, whose result our own script scales to the converged plasma energy", "program": "dft", "known_error": "In our tests it gave 0.35 to 1.6 times the measured resistivities of 37 compounds, and typically 0.85 times."}, "notes": ["The mesh of phonons stands for a supercell 15 Å wide. The electrons' smearing of 0.4 eV, with which the phonons were calculated, can hide a weak charge-density wave. For the sums over the Fermi surface, the phonons and their coupling were interpolated onto a much denser mesh.", "The resistivity that is given without an axis is the inverse of the conductivity's mean over directions, the mean free path is a mean too, and the plasma energy a root mean square.", "In our tests on 20 superconductors, λ in r²SCAN was typically 1.5 times the value inferred from experiment."], "caution": "Some of these results are doubtful; see the notes after them.", "structure": {"cell": {"a": 3.484, "b": 20.298, "c": 4.972}, "sites": [["Ca", "4c", 0, 0.1217, 0.25], ["Ca", "4c", 0, 0.281, 0.25], ["In", "4c", 0, 0.4617, 0.25], ["N", "4c", 0, 0.6995, 0.25]], "relaxed_in": "r²SCAN", "starting_structure": "a measured one from the Crystallography Open Database"}, "values": {"resistivity_300K_microohm_cm": 100, "resistivity_by_axis_300K_microohm_cm": {"a": 66, "b": 3000, "c": 73}, "resistivity_rise_300K_percent_per_K": 0.34, "resistivity_77K_microohm_cm": 23, "resistivity_of_8nm_wire_along_best_of_three_axes_300K_microohm_cm": 81, "current_weighted_mean_free_path_300K_nm": 3.8, "drude_lifetime_300K_fs": 5.9, "electronic_thermal_conductivity_by_wiedemann_franz_300K_W_per_m_K": 7.1, "plasma_energy_eV": 2.8, "plasma_energy_by_axis_eV": {"a": 4.0, "b": 0.53, "c": 2.8}, "root_mean_square_fermi_speed_1e6_m_per_s": 0.48, "states_of_both_spins_at_fermi_level_per_eV_per_atom": 0.3, "electron_phonon_coupling_lambda": 0.86, "transport_electron_phonon_coupling": 0.81, "phonon_energy_below_which_half_of_the_transport_coupling_lies_meV": 4.8, "phonon_energy_below_which_half_of_the_resistivity_at_77K_lies_meV": 4.5}, "ground_state": {"method": "r²SCAN", "program": "dft", "energy_above_hull_meV_per_atom": 0, "magnetic_order": "none"}, "notes_on_the_results": {"notes": ["Those differ slightly, which adds to the error of any difference between the runs, and can by itself fail a check.", "In μΩ cm, the resistivity is 1207 times the transport coupling, λ_tr, over the square of the plasma energy in eV, times 0.98 for how fully 300 K excites the phonons, and times 0.87 for the rest: the current favours the states that scatter least, and the bands change within kT of the Fermi level. The rise with temperature and the value at 77 K are by Ziman's formula, which at 77 K lay 10 to 80% above the full Boltzmann equation in our tests.", "The wire is a square one along a, the best of three directions at right angles, whose walls scatter every electron diffusely. Wires in other directions may differ: in our two tests on cubic metals, they gave up to 7% more in NiAl, and about twice as much in ReO₃.", "The mean free path isn't scaled to the converged plasma energy, and its convergence with the mesh for the Fermi surface wasn't checked. With an eighth of the points on the mesh for the Fermi surface, the resistivity comes out 1% lower, and changes by up to 2% along single directions, and the wire's differs by 2%. The full mesh's density of states is within 3% of the converged one. There were 2 runs, in which the phonons' mesh, the k-points and the Fermi surface's mesh stood for supercells of the following widths. At 13, 27 and 80 Å, the softest phonons depended much on their interpolation, and λ was 1.06. The run at 15, 30 and 119 Å gave this result. Since another run had very soft or imaginary phonons, the crystal may be nearly unstable, and the result is rougher than usual. At q = (0, 0, 0.5), q = (0, 1, 0.5) and q = (0.5, 0.5, 0.5) in the reciprocal axes of the cell that is given, where a distortion would double the primitive cell, the phonons are merely interpolated, so an instability there could be missed."]}, "run_times": {"this_property": ["r²SCAN single point, 2 runs (8 atoms): 7 s (60 k-points) and 23 s (560 k-points) on 4 vCPUs (AMD EPYC).", "r²SCAN relaxation, 2 runs (8 atoms, 5 steps): 11 s (288 k-points) and 15 s (560 k-points) on 16 vCPUs (AMD EPYC).", "r²SCAN DFPT electron–phonon coupling with its ground state, Boltzmann resistivity and Eliashberg equations (8 atoms, 120 k-points, 15-point q-mesh, 3,240-point fine k- and q-mesh): 32 min on 60 vCPUs (Intel Xeon).", "r²SCAN DFPT electron–phonon coupling with its ground state, Boltzmann resistivity and Eliashberg equations (8 atoms, 288 k-points, 36-point q-mesh, 18,432-point fine k- and q-mesh): 20 min on 60 vCPUs (Intel Xeon).", "Together these used 52 vCPU-hours."]}}